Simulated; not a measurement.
{"formula": "La4Si2O7S3", "space_group": "I4_1/amd", "property": "electric field gradients and quadrupole couplings", "method": {"name": "r²SCAN", "program": "dft", "known_error": "In our tests on 74 crystals, 83 quadrupole couplings of various elements lay typically 10% from the measured ones, and within 25% four times in five, though small ones can be far off."}, "notes": ["The gradients are for atoms at rest. Vzz is the tensor's principal value of largest size. A coupling is the size of eQVzz/h, for the isotope's tabulated quadrupole moment Q (Stone, IAEA, INDC(NDS)-0833, 2021). A site's number counts its element's sites in the structure's order.", "The remaining notes are on the crystal's structure and ground state.", "The gap in r²SCAN is typically 20 to 30% too narrow, by our tests."], "caution": "Some of these results are doubtful; see the notes after them.", "structure": {"origin_choice": 2, "cell": {"a": 12.159, "c": 14.443}, "sites": [["La", "16g", 0.1709, 0.4209, 0.875], ["La", "16h", 0, 0.0124, 0.3424], ["Si", "16h", 0, 0.1266, 0.0977], ["O", "8e", 0, 0.25, 0.1435], ["O", "16h", 0, 0.0264, 0.1742], ["O", "32i", 0.1164, 0.11, 0.044], ["S", "4a", 0, 0.75, 0.125], ["S", "4b", 0, 0.25, 0.375], ["S", "16f", 0.3506, 0, 0]], "relaxed_in": "r²SCAN", "starting_structure": "a measured one from the Crystallography Open Database"}, "values": {"sites": {"La1": {"Vzz_1e21_V_per_m2": 6.05, "asymmetry": 0.9, "Vzz_axis": "at right angles to c", "isotope": "139La", "quadrupole_coupling_size_MHz": 30.1, "highest_NQR_line_MHz": 5.89}, "La2": {"Vzz_1e21_V_per_m2": -13.1, "asymmetry": 0.04, "Vzz_axis": "at 26° to its shortest bond (to O)", "isotope": "139La", "quadrupole_coupling_size_MHz": 65.4, "highest_NQR_line_MHz": 14.0}, "Si": {"Vzz_1e21_V_per_m2": -2.58, "asymmetry": 0.9}, "O1": {"Vzz_1e21_V_per_m2": 7.82, "asymmetry": 0.13, "isotope": "17O", "quadrupole_coupling_size_MHz": 4.84, "highest_NQR_line_MHz": 1.45}, "O2": {"Vzz_1e21_V_per_m2": 4.05, "asymmetry": 0.46, "isotope": "17O", "quadrupole_coupling_size_MHz": 2.51, "highest_NQR_line_MHz": 0.724}, "O3": {"Vzz_1e21_V_per_m2": 4.21, "asymmetry": 0.32, "isotope": "17O", "quadrupole_coupling_size_MHz": 2.61, "highest_NQR_line_MHz": 0.767}, "S1": {"Vzz_1e21_V_per_m2": -4.42, "asymmetry": 0.0, "isotope": "33S", "quadrupole_coupling_size_MHz": 7.41, "highest_NQR_line_MHz": 3.7}, "S2": {"Vzz_1e21_V_per_m2": -3.19, "asymmetry": 0.0, "isotope": "33S", "quadrupole_coupling_size_MHz": 5.36, "highest_NQR_line_MHz": 2.68}, "S3": {"Vzz_1e21_V_per_m2": 3.29, "asymmetry": 0.09, "isotope": "33S", "quadrupole_coupling_size_MHz": 5.52, "highest_NQR_line_MHz": 2.77}}}, "ground_state": {"method": "r²SCAN", "program": "dft", "energy_above_hull_meV_per_atom": 0, "magnetic_order": "none"}, "notes_on_the_results": {"notes": ["Where the asymmetry is near 1, Vzz's sign and axis say little."]}, "run_times": {"this_property": ["r²SCAN single point with electric field gradients (64 atoms, 45 k-points): 24 s on 16 vCPUs (AMD EPYC)."]}}